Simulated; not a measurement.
{"formula": "Cs2CoVS4", "space_group": "Fddd", "property": "magnetic ground state among collinear orders", "method": {"name": "r²SCAN+rVV10", "program": "dft", "known_error": "On insulators without a U in our tests, it told rightly whether a magnet has a net moment or is an antiferromagnet in 124 of 135, missed measured ordered moments by 0.4 μB on average, and gave an order to 9 of 22 that really have none. Its competing phases and elements may have used any of our builds. Put on one zero, their energies agreed within 0.13 meV per atom in nine of ten, but about one magnetic run in fifty ended in another state."}, "notes": ["The moments are spins alone, and a site's is that within a sphere whose radius is about 0.4 of its atom's shortest bond.", "r²SCAN's large moments can open a gap in a chalcogenide or pnictide of Fe, Co or Ni that is really a metal, as FeSe is, though a real gap may also be over twice as wide."], "caution": "Some of these results are doubtful; see the notes after them.", "values": {"magnetic_order": "antiferromagnetic", "kind_of_order_is_decided_in_this_method": false, "net_moment_μB_per_formula_unit": 0.0, "site_moments_μB": {"Co": [1.93, -1.93], "V": [0.44, -0.44], "S": [0.07, -0.07]}, "list_of_orders": [{"order": "the ground state's order (spins opposed in none of the Co–Co pairs at 5.45 Å, half at 7.13 Å and all at 7.40 Å)", "energy_meV_per_magnetic_atom": -0.7}, {"order": "parallel spins on Co with V opposed", "energy_meV_per_magnetic_atom": 0}, {"order": "spins opposed in none of the Co–Co pairs at 5.45 Å, half at 7.13 Å and none at 7.40 Å", "energy_meV_per_magnetic_atom": 0.2}, {"order": "spins opposed in none of the Co–Co pairs at 5.45 Å, all at 7.13 Å and none at 7.40 Å", "energy_meV_per_magnetic_atom": 0.4}, {"order": "spins opposed in all of the Co–Co pairs at 5.45 Å, 3/4 at 7.13 Å and half at 7.40 Å (no moment on V)", "energy_meV_per_magnetic_atom": 27}]}, "structure": {"origin_choice": 2, "cell": {"a": 5.448, "b": 13.757, "c": 24.36}, "sites": [["Cs", "16g", 0.125, 0.125, 0.4485], ["Co", "8a", 0.125, 0.125, 0.125], ["V", "8b", 0.125, 0.125, 0.625], ["S", "32h", 0.1183, 0.2855, 0.9253]], "relaxed_in": "r²SCAN+rVV10", "starting_structure": "a calculated one from the Alexandria database"}, "ground_state": {"method": "r²SCAN+rVV10", "program": "dft", "energy_above_hull_meV_per_atom": 0}, "notes_on_the_results": {"notes": ["By their coarse meshes of k-points, the list's energies can be several meV off.", "The magnetic order is undecided, since the lowest states are too close to rank with confidence. One of them has a net moment of 2.0 μB per formula unit, and the values are for another. Spins are parallel out to 5.45 Å, and opposed in half of the Co–Co pairs at 7.13 Å and in all at 7.40 Å. The spins form alternating (101) layers, 2.7 Å apart.", "This is the lowest state found from 12 collinear starts. The list's distances and energies, per Co, are from rougher runs with fewer k-points, on the structure relaxed from parallel spins. With the full k-points, and relaxed only where that promised a gain, this state lies 0.7 meV per Co below the state whose large Co spins are parallel. Relaxing this order promised next to no gain, so its structure is the one to which the parallel start relaxed. The gap depends on the order: in r²SCAN+rVV10 and on the same k-points, another state, with a net moment of 2.0 μB per formula unit, has a gap that is 0.09 eV narrower. The list leaves out further states, from +27 up."]}}